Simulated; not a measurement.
{"material": "amorphous Sc₀.₈Ba₀.₂O₁.₄ on InSb", "family": "amorphous insulators on silicon, germanium and other cubic channels", "design": {"channel": "InSb", "host": "Sc", "guest": "Ba", "share": 0.2, "nitrogen": 0}, "what": "one periodic stack of amorphous Sc₀.₈Ba₀.₂O₁.₄ and InSb(001), with two interfaces", "formula": "Ba15In48Sc60O117Sb40", "method": "A stack is periodic, with two abrupt interfaces on InSb(001), and has no native oxide, interlayer, hydrogen or fixed charge. Both of the channel's faces end in In. The insulator has just enough extra anions to take the electrons of the faces' cut bonds. The insulator was melted and quenched between the faces by the learned potential PET-MAD, with every mass set to 25 u, under restraints that keep the channel whole, its back bonds free of anions, the anions apart and the film unpolarised. Then r²SCAN relaxed it for up to about eight steps at one k-point, with the channel's inner planes held, and lined up the two sides by the potentials at their atoms. The insulator's edges are medians over 6 cells of the glass alone, which PET-MAD quenched and r²SCAN relaxed. They are from PBE0 with 1/ε∞ of exact exchange, in one snapshot of PET-MAD's zero-point and 300 K vibrations. The channel's edges are HSE06's at r²SCAN's lattice, with the valence edge raised as spin–orbit coupling raises r²SCAN's. The code is our DFT code, but for the channel's lattice and spin–orbit shift and the glass's ε∞, which are VASP's.", "check_against_measurements": {"summary": "This method failed its check, against internal photoemission from one group on 12 channels and photoemission from seven groups on silicon. Between channels, a change in the insulator's conduction edge over the channel's valence edge was 0.68 eV off (root mean square), where 0.5 was allowed and predicting no change gives 0.70. A change of insulator was 0.69 eV off for electrons, against 0.64, and 0.87 for holes, against 0.92. Without silica, both were about twice as far off as predicting no change. Against internal photoemission, the conduction edges of insulators other than silica lay 0.5 eV too low on silicon, on average, and 0.5 eV too high on germanium. Barriers for holes were 0.7 eV too high on average, and Al₂O₃'s and HfO₂'s on silicon 0.9 to 2.3 eV too high. Nine of the alloy channels weren't compared, SiGe among them. The channel's gap, which the barrier for electrons subtracts, is unchecked, as are the density, the permittivity and the bonds.", "properties": {}}, "caveats": ["The potential feels no long-range field, and it sets where the ions near the interface end up, and so the interface's dipole. Melting eight pairs again in r²SCAN moved their mean barriers by up to 0.7 eV, and the standard errors leave that out.", "A stack has a gap if r²SCAN gives it over 0.3 eV at its one k-point. The others are averaged in, and the mean is unsound if they are the majority.", "By our own rule, a cell is partly crystallised if its cations' strongest Bragg peak is over half a perfect crystal's. Glassy ones have 0.15 to 0.4 of it, and some lie between.", "The hybrid's gaps of these glasses can miss those of real films by about 2 eV either way. Silica's is 9.9 eV against a measured 8.9 (Afanas'ev and Stesmans, 2000)."], "caution": "Some of these results are doubtful; see the notes after them.", "this_stack": {"electron_barrier_ev": 3.429, "hole_barrier_ev": 2.162, "r2scan_gap_at_one_k_point_ev": 0.031}, "mean_of_all_stacks": {"electron_barrier_ev": 3.258, "hole_barrier_ev": 2.333, "percent_with_a_gap": 80.0}, "partly_crystallised": false, "strongest_bragg_peak_of_the_cations": 0.146, "mean_atom_of_the_channel_faces": {"bonds_to_insulator_anions": 2.0, "bonds_to_insulator_cations": 0.188, "bonds_along_the_face": 0.25, "share_with_under_four_bonds": 0.062}, "largest_force_left_ev_angstrom": 0.829, "quench_ps": 14.1, "structure_from_learned_potential": {"lattice_angstrom": [[13.113, 0.0, 0.0], [0.0, 13.113, 0.0], [0.0, 0.0, 35.954]], "sites_fractional": [["In", 0.0119, 0.0158, 0.4713], ["In", 0.279, 0.2815, 0.4615], ["In", 0.9756, 0.4846, 0.4521], ["In", 0.2813, 0.7875, 0.4528], ["In", 0.5, 0.9919, 0.4436], ["In", 0.7768, 0.2499, 0.4768], ["In", 0.4534, 0.4574, 0.4567], ["In", 0.7743, 0.7139, 0.4646], ["Sb", 0.1208, 0.3637, 0.4119], ["Sb", 0.3747, 0.1389, 0.41], ["Sb", 0.1201, 0.8873, 0.4145], ["Sb", 0.3801, 0.6291, 0.4111], ["Sb", 0.6265, 0.3635, 0.417], ["Sb", 0.8754, 0.1261, 0.4181], ["Sb", 0.6467, 0.8581, 0.4145], ["Sb", 0.8749, 0.6216, 0.4054], ["In", 0.9929, 0.2439, 0.3662], ["In", 0.2484, 0.0025, 0.3662], ["In", 0.0076, 0.7565, 0.3653], ["In", 0.2477, 0.4992, 0.3679], ["In", 0.5069, 0.258, 0.3647], ["In", 0.7526, 0.0015, 0.3682], ["In", 0.5078, 0.7515, 0.3664], ["In", 0.7358, 0.4899, 0.3661], ["Sb", 0.125, 0.125, 0.3191], ["Sb", 0.375, 0.375, 0.3191], ["Sb", 0.125, 0.625, 0.3191], ["Sb", 0.375, 0.875, 0.3191], ["Sb", 0.625, 0.125, 0.3191], ["Sb", 0.875, 0.375, 0.3191], ["Sb", 0.625, 0.625, 0.3191], ["Sb", 0.875, 0.875, 0.3191], ["In", 0.0, 0.0, 0.2735], ["In", 0.25, 0.25, 0.2735], ["In", 0.0, 0.5, 0.2735], ["In", 0.25, 0.75, 0.2735], ["In", 0.5, 0.0, 0.2735], ["In", 0.75, 0.25, 0.2735], ["In", 0.5, 0.5, 0.2735], ["In", 0.75, 0.75, 0.2735], ["Sb", 0.125, 0.375, 0.2279], ["Sb", 0.375, 0.125, 0.2279], ["Sb", 0.125, 0.875, 0.2279], ["Sb", 0.375, 0.625, 0.2279], ["Sb", 0.625, 0.375, 0.2279], ["Sb", 0.875, 0.125, 0.2279], ["Sb", 0.625, 0.875, 0.2279], ["Sb", 0.875, 0.625, 0.2279], ["In", 0.0, 0.25, 0.1824], ["In", 0.25, 0.0, 0.1824], ["In", 0.0, 0.75, 0.1824], ["In", 0.25, 0.5, 0.1824], ["In", 0.5, 0.25, 0.1824], ["In", 0.75, 0.0, 0.1824], ["In", 0.5, 0.75, 0.1824], ["In", 0.75, 0.5, 0.1824], ["Sb", 0.125, 0.125, 0.1368], ["Sb", 0.375, 0.375, 0.1368], ["Sb", 0.125, 0.625, 0.1368], ["Sb", 0.375, 0.875, 0.1368], ["Sb", 0.625, 0.125, 0.1368], ["Sb", 0.875, 0.375, 0.1368], ["Sb", 0.625, 0.625, 0.1368], ["Sb", 0.875, 0.875, 0.1368], ["In", 0.9991, 0.9983, 0.0878], ["In", 0.2492, 0.2519, 0.0895], ["In", 0.9999, 0.4998, 0.0886], ["In", 0.242, 0.7559, 0.0909], ["In", 0.498, 0.0039, 0.0899], ["In", 0.7538, 0.2461, 0.0907], ["In", 0.494, 0.5067, 0.0907], ["In", 0.7506, 0.7514, 0.0874], ["Sb", 0.1268, 0.3744, 0.0429], ["Sb", 0.3631, 0.1147, 0.0437], ["Sb", 0.1205, 0.8689, 0.0402], ["Sb", 0.372, 0.6409, 0.0436], ["Sb", 0.6308, 0.3822, 0.0484], ["Sb", 0.8591, 0.1119, 0.0409], ["Sb", 0.625, 0.8909, 0.0405], ["Sb", 0.8671, 0.6165, 0.0428], ["In", 0.9801, 0.2512, 0.0029], ["In", 0.2918, 0.9419, 0.9964], ["In", 0.9996, 0.729, 0.9943], ["In", 0.2146, 0.54, 0.0001], ["In", 0.5116, 0.2358, 0.0102], ["In", 0.7066, 0.0338, 0.9845], ["In", 0.4661, 0.81, 0.9948], ["In", 0.781, 0.4526, 0.9936], ["Sc", 0.6071, 0.5582, 0.7163], ["Ba", 0.0187, 0.7615, 0.6528], ["Sc", 0.9149, 0.357, 0.8392], ["Sc", 0.1716, 0.1456, 0.9466], ["O", 0.6995, 0.8457, 0.6344], ["Sc", 0.8836, 0.9042, 0.9096], ["O", 0.6052, 0.2961, 0.6248], ["Ba", 0.1956, 0.3782, 0.8451], ["O", 0.4932, 0.2013, 0.722], ["Sc", 0.2185, 0.2113, 0.7473], ["O", 0.3146, 0.8285, 0.7378], ["Sc", 0.6946, 0.4869, 0.6162], ["Sc", 0.2656, 0.6013, 0.9027], ["Sc", 0.9623, 0.6445, 0.5292], ["O", 0.0874, 0.7156, 0.8195], ["Sc", 0.9714, 0.309, 0.7428], ["Ba", 0.1927, 0.5573, 0.6023], ["O", 0.2551, 0.254, 0.9649], ["O", 0.0971, 0.3938, 0.7262], ["O", 0.989, 0.2075, 0.5669], ["Sc", 0.8058, 0.932, 0.6679], ["O", 0.1371, 0.9198, 0.7725], ["Sc", 0.928, 0.5408, 0.6037], ["O", 0.2148, 0.4386, 0.5439], ["Sc", 0.0387, 0.6327, 0.7754], ["Sc", 0.4667, 0.6287, 0.806], ["O", 0.0262, 0.5624, 0.6502], ["O", 0.0218, 0.4254, 0.5888], ["O", 0.924, 0.634, 0.8884], ["O", 0.5139, 0.1984, 0.8061], ["O", 0.7602, 0.6239, 0.7148], ["O", 0.5038, 0.6483, 0.7516], ["Ba", 0.6758, 0.7263, 0.559], ["O", 0.4148, 0.2976, 0.6581], ["O", 0.8015, 0.5515, 0.9479], ["O", 0.0991, 0.6181, 0.9736], ["O", 0.1326, 0.5505, 0.8865], ["Sc", 0.2339, 0.5445, 0.5037], ["O", 0.1717, 0.8652, 0.6833], ["O", 0.3682, 0.5735, 0.5413], ["O", 0.826, 0.9767, 0.721], ["O", 0.1208, 0.1139, 0.6346], ["Sc", 0.0621, 0.4316, 0.6741], ["Sc", 0.4671, 0.6891, 0.6411], ["O", 0.3161, 0.9521, 0.8332], ["O", 0.4929, 0.4511, 0.7018], ["Sc", 0.5681, 0.3292, 0.6797], ["Sc", 0.8076, 0.3369, 0.6731], ["O", 0.8328, 0.4103, 0.6206], ["Sc", 0.6583, 0.0085, 0.8833], ["O", 0.7429, 0.9858, 0.9321], ["O", 0.8933, 0.8532, 0.7896], ["Sc", 0.4657, 0.2398, 0.6079], ["Sc", 0.3589, 0.447, 0.6696], ["O", 0.5536, 0.0184, 0.4979], ["O", 0.8716, 0.3921, 0.484], ["Ba", 0.6779, 0.2712, 0.8335], ["O", 0.0723, 0.2015, 0.7657], ["O", 0.6965, 0.6052, 0.4951], ["Sc", 0.0013, 0.1854, 0.8947], ["Sc", 0.6879, 0.1647, 0.636], ["Sc", 0.4702, 0.5249, 0.5797], ["O", 0.868, 0.7519, 0.5086], ["Sc", 0.7148, 0.4726, 0.9048], ["Ba", 0.1788, 0.9379, 0.8846], ["Sc", 0.5938, 0.9615, 0.6267], ["O", 0.2074, 0.4062, 0.6503], ["Ba", 0.199, 0.0713, 0.5688], ["O", 0.3181, 0.5479, 0.8538], ["O", 0.679, 0.445, 0.6703], ["O", 0.8981, 0.4182, 0.7066], ["Ba", 0.0497, 0.3438, 0.5238], ["Sc", 0.242, 0.6378, 0.8142], ["O", 0.4594, 0.584, 0.9047], ["O", 0.0243, 0.1945, 0.951], ["O", 0.6732, 0.4653, 0.7544], ["Sc", 0.5572, 0.336, 0.5353], ["O", 0.308, 0.1107, 0.7715], ["O", 0.895, 0.3798, 0.7831], ["Ba", 0.5143, 0.5362, 0.9693], ["O", 0.2508, 0.7004, 0.5006], ["O", 0.69, 0.0386, 0.6698], ["O", 0.338, 0.552, 0.7803], ["O", 0.3928, 0.5403, 0.6281], ["Sc", 0.1527, 0.8095, 0.7356], ["Sc", 0.3147, 0.3273, 0.5465], ["O", 0.587, 0.3855, 0.8901], ["O", 0.5431, 0.7366, 0.8414], ["O", 0.1491, 0.1467, 0.8925], ["O", 0.6535, 0.0568, 0.7563], ["O", 0.3, 0.499, 0.9518], ["O", 0.8047, 0.4202, 0.8667], ["Ba", 0.8772, 0.0573, 0.5704], ["O", 0.9327, 0.0445, 0.8909], ["O", 0.026, 0.3346, 0.8757], ["O", 0.0339, 0.2873, 0.6533], ["O", 0.6944, 0.3777, 0.9509], ["O", 0.8466, 0.787, 0.6833], ["O", 0.0654, 0.058, 0.7065], ["O", 0.9206, 0.9966, 0.6417], ["O", 0.2782, 0.963, 0.629], ["O", 0.2078, 0.7369, 0.8925], ["Sc", 0.849, 0.7477, 0.7398], ["Sc", 0.5077, 0.1013, 0.7659], ["O", 0.4335, 0.3482, 0.5004], ["O", 0.3454, 0.0084, 0.6997], ["Sc", 0.7694, 0.9546, 0.7763], ["O", 0.3555, 0.7403, 0.812], ["Sc", 0.3297, 0.862, 0.6811], ["Sc", 0.8833, 0.07, 0.836], ["O", 0.5876, 0.6781, 0.6784], ["Sc", 0.5534, 0.7018, 0.8971], ["O", 0.2891, 0.4507, 0.4645], ["O", 0.5325, 0.7332, 0.9518], ["Ba", 0.4665, 0.3766, 0.7696], ["Sc", 0.3597, 0.7268, 0.5417], ["O", 0.7457, 0.9981, 0.8363], ["O", 0.3666, 0.7404, 0.5977], ["O", 0.5736, 0.6152, 0.6045], ["Ba", 0.9943, 0.4748, 0.9284], ["Sc", 0.602, 0.2697, 0.9307], ["Sc", 0.8162, 0.4995, 0.7476], ["O", 0.2238, 0.0044, 0.9511], ["O", 0.8626, 0.0909, 0.7782], ["O", 0.9155, 0.7912, 0.9499], ["Sc", 0.0233, 0.8681, 0.8144], ["O", 0.6943, 0.2404, 0.6904], ["O", 0.3615, 0.3395, 0.8855], ["O", 0.0136, 0.6617, 0.5799], ["Sc", 0.062, 0.6934, 0.876], ["O", 0.786, 0.6137, 0.6206], ["O", 0.3268, 0.8987, 0.5475], ["O", 0.0195, 0.0205, 0.8177], ["O", 0.0634, 0.553, 0.4965], ["O", 0.2327, 0.2325, 0.5132], ["O", 0.4639, 0.9512, 0.7821], ["O", 0.6707, 0.3506, 0.4992], ["O", 0.4428, 0.3742, 0.5755], ["Sc", 0.4603, 0.9125, 0.5209], ["Sc", 0.7579, 0.1153, 0.7205], ["Sc", 0.9788, 0.126, 0.6666], ["Sc", 0.342, 0.6566, 0.7339], ["O", 0.8938, 0.2044, 0.7094], ["O", 0.498, 0.7693, 0.5277], ["O", 0.2703, 0.3366, 0.7704], ["O", 0.6155, 0.1615, 0.975], ["O", 0.2495, 0.1871, 0.689], ["Sc", 0.7484, 0.4796, 0.5168], ["O", 0.6134, 0.1579, 0.8898], ["Ba", 0.4097, 0.1264, 0.8583], ["O", 0.6797, 0.6221, 0.8947], ["Sc", 0.1915, 0.0293, 0.6742], ["Sc", 0.0092, 0.062, 0.7617], ["O", 0.367, 0.7108, 0.682], ["O", 0.5222, 0.9514, 0.8701], ["Sc", 0.2999, 0.9601, 0.7768], ["Sc", 0.2136, 0.4706, 0.7535], ["O", 0.6336, 0.4619, 0.5605], ["O", 0.1902, 0.6657, 0.7543], ["O", 0.8834, 0.619, 0.7757], ["O", 0.5189, 0.4932, 0.8236], ["Sc", 0.4076, 0.142, 0.6829], ["Sc", 0.1979, 0.2539, 0.6413], ["Sc", 0.8192, 0.6873, 0.9207], ["Sc", 0.3849, 0.8945, 0.6001], ["O", 0.0036, 0.844, 0.8715], ["Sc", 0.9468, 0.3018, 0.6063], ["O", 0.4765, 0.3235, 0.961], ["O", 0.8393, 0.2066, 0.6339], ["O", 0.2914, 0.2324, 0.5938], ["Sc", 0.4569, 0.4614, 0.8708], ["Sc", 0.6211, 0.0853, 0.5425], ["O", 0.475, 0.8652, 0.6475], ["O", 0.0106, 0.7405, 0.7333], ["O", 0.7503, 0.141, 0.5191], ["O", 0.9166, 0.3833, 0.9863], ["Sc", 0.3374, 0.3504, 0.9401], ["Ba", 0.7565, 0.7164, 0.8287], ["Sc", 0.448, 0.8683, 0.8304], ["O", 0.5039, 0.1099, 0.6386], ["O", 0.1251, 0.5161, 0.797], ["Sc", 0.7322, 0.7011, 0.6618], ["O", 0.7158, 0.8142, 0.7619], ["O", 0.8625, 0.5423, 0.5477], ["O", 0.5313, 0.1983, 0.556], ["O", 0.3901, 0.8946, 0.4683], ["O", 0.5219, 0.9518, 0.5746], ["Ba", 0.5503, 0.8362, 0.7277], ["O", 0.6906, 0.0612, 0.5932], ["O", 0.8772, 0.2148, 0.8506], ["O", 0.2873, 0.5241, 0.7086], ["O", 0.7777, 0.8136, 0.8901]]}, "structure_after_r2scan": {"lattice_angstrom": [[13.113, 0.0, 0.0], [0.0, 13.113, 0.0], [0.0, 0.0, 35.954]], "sites_fractional": [["In", 0.0077, 0.0034, 0.4732], ["In", 0.2877, 0.2817, 0.4635], ["In", 0.9678, 0.4678, 0.4505], ["In", 0.2817, 0.7796, 0.4516], ["In", 0.4963, 0.9873, 0.4445], ["In", 0.7795, 0.23, 0.4773], ["In", 0.4292, 0.4887, 0.4735], ["In", 0.7572, 0.7055, 0.4645], ["Sb", 0.1219, 0.3564, 0.4119], ["Sb", 0.3761, 0.1381, 0.4109], ["Sb", 0.1211, 0.8847, 0.4146], ["Sb", 0.3808, 0.6213, 0.4097], ["Sb", 0.5963, 0.4043, 0.4294], ["Sb", 0.8739, 0.1193, 0.4173], ["Sb", 0.643, 0.8548, 0.4143], ["Sb", 0.8769, 0.6208, 0.4075], ["In", 0.9916, 0.2427, 0.3661], ["In", 0.249, 0.003, 0.3667], ["In", 0.0076, 0.7554, 0.3657], ["In", 0.2431, 0.4958, 0.3677], ["In", 0.5121, 0.2616, 0.3689], ["In", 0.7489, 0.9971, 0.3677], ["In", 0.5053, 0.7506, 0.366], ["In", 0.7416, 0.4928, 0.3675], ["Sb", 0.125, 0.125, 0.3191], ["Sb", 0.375, 0.375, 0.3191], ["Sb", 0.125, 0.625, 0.3191], ["Sb", 0.375, 0.875, 0.3191], ["Sb", 0.625, 0.125, 0.3191], ["Sb", 0.875, 0.375, 0.3191], ["Sb", 0.625, 0.625, 0.3191], ["Sb", 0.875, 0.875, 0.3191], ["In", 0.0, 0.0, 0.2735], ["In", 0.25, 0.25, 0.2735], ["In", 0.0, 0.5, 0.2735], ["In", 0.25, 0.75, 0.2735], ["In", 0.5, 0.0, 0.2735], ["In", 0.75, 0.25, 0.2735], ["In", 0.5, 0.5, 0.2735], ["In", 0.75, 0.75, 0.2735], ["Sb", 0.125, 0.375, 0.2279], ["Sb", 0.375, 0.125, 0.2279], ["Sb", 0.125, 0.875, 0.2279], ["Sb", 0.375, 0.625, 0.2279], ["Sb", 0.625, 0.375, 0.2279], ["Sb", 0.875, 0.125, 0.2279], ["Sb", 0.625, 0.875, 0.2279], ["Sb", 0.875, 0.625, 0.2279], ["In", 0.0, 0.25, 0.1824], ["In", 0.25, 0.0, 0.1824], ["In", 0.0, 0.75, 0.1824], ["In", 0.25, 0.5, 0.1824], ["In", 0.5, 0.25, 0.1824], ["In", 0.75, 0.0, 0.1824], ["In", 0.5, 0.75, 0.1824], ["In", 0.75, 0.5, 0.1824], ["Sb", 0.125, 0.125, 0.1368], ["Sb", 0.375, 0.375, 0.1368], ["Sb", 0.125, 0.625, 0.1368], ["Sb", 0.375, 0.875, 0.1368], ["Sb", 0.625, 0.125, 0.1368], ["Sb", 0.875, 0.375, 0.1368], ["Sb", 0.625, 0.625, 0.1368], ["Sb", 0.875, 0.875, 0.1368], ["In", 0.9995, 0.9976, 0.0878], ["In", 0.2518, 0.2503, 0.0896], ["In", 0.0012, 0.4975, 0.0881], ["In", 0.2444, 0.7539, 0.0899], ["In", 0.5005, 0.0014, 0.0898], ["In", 0.7547, 0.2453, 0.0905], ["In", 0.4927, 0.509, 0.0896], ["In", 0.7482, 0.7532, 0.0875], ["Sb", 0.1325, 0.3758, 0.0424], ["Sb", 0.3646, 0.1128, 0.0439], ["Sb", 0.1203, 0.8692, 0.0398], ["Sb", 0.3769, 0.6438, 0.0417], ["Sb", 0.6312, 0.3801, 0.0474], ["Sb", 0.862, 0.1122, 0.0408], ["Sb", 0.6293, 0.8918, 0.0398], ["Sb", 0.8735, 0.6241, 0.0435], ["In", 0.9843, 0.254, 0.0034], ["In", 0.2887, 0.9494, 0.9937], ["In", 0.0034, 0.7341, 0.9917], ["In", 0.2213, 0.5409, 0.9992], ["In", 0.515, 0.2289, 0.0094], ["In", 0.7163, 0.0347, 0.9832], ["In", 0.4676, 0.8143, 0.9941], ["In", 0.7664, 0.4172, 0.9872], ["Sc", 0.5978, 0.5417, 0.716], ["Ba", 0.011, 0.7542, 0.6564], ["Sc", 0.9006, 0.3606, 0.8386], ["Sc", 0.1632, 0.154, 0.9424], ["O", 0.6918, 0.8313, 0.6364], ["Sc", 0.8799, 0.8982, 0.9053], ["O", 0.6005, 0.2838, 0.6255], ["Ba", 0.183, 0.3775, 0.8513], ["O", 0.4838, 0.1874, 0.7219], ["Sc", 0.2096, 0.187, 0.7487], ["O", 0.3111, 0.814, 0.7367], ["Sc", 0.6809, 0.4623, 0.6147], ["Sc", 0.261, 0.6083, 0.9037], ["Sc", 0.946, 0.6365, 0.5292], ["O", 0.0713, 0.6967, 0.8208], ["Sc", 0.9646, 0.2996, 0.743], ["Ba", 0.1741, 0.5494, 0.6058], ["O", 0.2438, 0.2652, 0.9607], ["O", 0.0813, 0.3969, 0.7278], ["O", 0.9798, 0.1953, 0.5672], ["Sc", 0.7968, 0.9189, 0.6719], ["O", 0.1474, 0.8838, 0.7841], ["Sc", 0.9135, 0.5295, 0.604], ["O", 0.2177, 0.4461, 0.5453], ["Sc", 0.0322, 0.6156, 0.776], ["Sc", 0.4619, 0.6218, 0.8046], ["O", 0.011, 0.5508, 0.6502], ["O", 0.0109, 0.4143, 0.5881], ["O", 0.9104, 0.625, 0.8926], ["O", 0.5031, 0.1837, 0.8054], ["O", 0.7507, 0.6061, 0.7147], ["O", 0.494, 0.6326, 0.7493], ["Ba", 0.6768, 0.6981, 0.5604], ["O", 0.4071, 0.2838, 0.6575], ["O", 0.7708, 0.5437, 0.9522], ["O", 0.1026, 0.6196, 0.975], ["O", 0.1249, 0.5503, 0.8909], ["Sc", 0.2009, 0.5384, 0.5011], ["O", 0.1628, 0.8534, 0.6855], ["O", 0.4095, 0.5542, 0.5256], ["O", 0.8304, 0.9736, 0.7259], ["O", 0.1162, 0.0986, 0.6332], ["Sc", 0.0473, 0.4198, 0.6751], ["Sc", 0.4604, 0.6676, 0.642], ["O", 0.3246, 0.9488, 0.8393], ["O", 0.4826, 0.4357, 0.7019], ["Sc", 0.5576, 0.3141, 0.6815], ["Sc", 0.7934, 0.326, 0.6718], ["O", 0.8242, 0.3965, 0.6202], ["Sc", 0.6541, 0.9927, 0.8847], ["O", 0.7485, 0.9867, 0.9309], ["O", 0.8658, 0.8195, 0.7927], ["Sc", 0.4625, 0.2309, 0.6077], ["Sc", 0.3457, 0.4298, 0.6708], ["O", 0.5523, 0.0109, 0.4983], ["O", 0.8667, 0.3739, 0.4844], ["Ba", 0.6779, 0.2541, 0.8238], ["O", 0.0597, 0.1883, 0.7623], ["O", 0.6897, 0.5821, 0.4903], ["Sc", 0.9842, 0.1884, 0.8935], ["Sc", 0.6776, 0.1472, 0.6385], ["Sc", 0.4478, 0.5168, 0.5802], ["O", 0.8456, 0.7417, 0.5103], ["Sc", 0.7083, 0.4674, 0.9017], ["Ba", 0.1683, 0.9369, 0.8818], ["Sc", 0.5848, 0.9438, 0.6273], ["O", 0.1937, 0.3933, 0.6518], ["Ba", 0.1993, 0.0567, 0.5705], ["O", 0.3057, 0.546, 0.8553], ["O", 0.6696, 0.429, 0.6701], ["O", 0.8875, 0.3997, 0.7051], ["Ba", 0.0457, 0.3299, 0.5254], ["Sc", 0.2344, 0.6305, 0.8142], ["O", 0.4485, 0.612, 0.9015], ["O", 0.0156, 0.1974, 0.9505], ["O", 0.6628, 0.4444, 0.7535], ["Sc", 0.5487, 0.3203, 0.5313], ["O", 0.3073, 0.0828, 0.7691], ["O", 0.8855, 0.3697, 0.7823], ["Ba", 0.5283, 0.5541, 0.9611], ["O", 0.2508, 0.6828, 0.4977], ["O", 0.6792, 0.0209, 0.6718], ["O", 0.3301, 0.5429, 0.7814], ["O", 0.3742, 0.5223, 0.6284], ["Sc", 0.1492, 0.7976, 0.7391], ["Sc", 0.306, 0.3212, 0.5483], ["O", 0.5696, 0.405, 0.9004], ["O", 0.5479, 0.7235, 0.8362], ["O", 0.135, 0.1563, 0.889], ["O", 0.6329, 0.0292, 0.7549], ["O", 0.3051, 0.5039, 0.9507], ["O", 0.7772, 0.4259, 0.8564], ["Ba", 0.8682, 0.0441, 0.5743], ["O", 0.9315, 0.0409, 0.8856], ["O", 0.0046, 0.3424, 0.8785], ["O", 0.0249, 0.273, 0.6534], ["O", 0.73, 0.3385, 0.938], ["O", 0.8397, 0.7741, 0.6857], ["O", 0.0552, 0.0403, 0.7043], ["O", 0.908, 0.9815, 0.6429], ["O", 0.2647, 0.9264, 0.6246], ["O", 0.1933, 0.7394, 0.8927], ["Sc", 0.8398, 0.7313, 0.7421], ["Sc", 0.4882, 0.0838, 0.7659], ["O", 0.4191, 0.3356, 0.4985], ["O", 0.3384, 0.9938, 0.6923], ["Sc", 0.7543, 0.9352, 0.778], ["O", 0.3508, 0.7356, 0.8124], ["Sc", 0.3186, 0.8443, 0.6797], ["Sc", 0.8694, 0.0701, 0.8325], ["O", 0.5803, 0.6587, 0.6765], ["Sc", 0.5577, 0.7278, 0.8943], ["O", 0.2711, 0.4493, 0.4653], ["O", 0.5431, 0.7452, 0.9519], ["Ba", 0.4551, 0.3658, 0.7713], ["Sc", 0.374, 0.7072, 0.5338], ["O", 0.7376, 0.9905, 0.8374], ["O", 0.3823, 0.6977, 0.5892], ["O", 0.5673, 0.5745, 0.6034], ["Ba", 0.9903, 0.4746, 0.9327], ["Sc", 0.6025, 0.2604, 0.9278], ["Sc", 0.8064, 0.4819, 0.7469], ["O", 0.2212, 0.0137, 0.9488], ["O", 0.8155, 0.1119, 0.7781], ["O", 0.9127, 0.7898, 0.9486], ["Sc", 0.004, 0.8507, 0.8108], ["O", 0.6864, 0.226, 0.6919], ["O", 0.3602, 0.3415, 0.8863], ["O", 0.9978, 0.6517, 0.5793], ["Sc", 0.0507, 0.6873, 0.8771], ["O", 0.7724, 0.597, 0.6201], ["O", 0.3292, 0.8623, 0.5438], ["O", 0.9741, 0.9995, 0.8016], ["O", 0.045, 0.5427, 0.496], ["O", 0.2255, 0.2318, 0.5131], ["O", 0.459, 0.9307, 0.7842], ["O", 0.6529, 0.3355, 0.4812], ["O", 0.4426, 0.3644, 0.5725], ["Sc", 0.4634, 0.8998, 0.5208], ["Sc", 0.7396, 0.105, 0.7253], ["Sc", 0.9703, 0.1136, 0.6653], ["Sc", 0.333, 0.6397, 0.733], ["O", 0.8942, 0.1786, 0.7118], ["O", 0.5116, 0.7598, 0.5227], ["O", 0.2595, 0.3159, 0.7706], ["O", 0.619, 0.1566, 0.9743], ["O", 0.2394, 0.1731, 0.6896], ["Sc", 0.7479, 0.4615, 0.5135], ["O", 0.5973, 0.1459, 0.8882], ["Ba", 0.4013, 0.1333, 0.8604], ["O", 0.6698, 0.6213, 0.897], ["Sc", 0.1831, 0.0126, 0.6736], ["Sc", 0.961, 0.0666, 0.7503], ["O", 0.3526, 0.6916, 0.6791], ["O", 0.5357, 0.8968, 0.8786], ["Sc", 0.2973, 0.9342, 0.7829], ["Sc", 0.2056, 0.4532, 0.7559], ["O", 0.6484, 0.4226, 0.5543], ["O", 0.1825, 0.6523, 0.7547], ["O", 0.8771, 0.5988, 0.7747], ["O", 0.5089, 0.4867, 0.8245], ["Sc", 0.3987, 0.1313, 0.6821], ["Sc", 0.1863, 0.2416, 0.6424], ["Sc", 0.8045, 0.6837, 0.9237], ["Sc", 0.3773, 0.8614, 0.5972], ["O", 0.9922, 0.8381, 0.8685], ["Sc", 0.9368, 0.2901, 0.6066], ["O", 0.4805, 0.3131, 0.9618], ["O", 0.8309, 0.1921, 0.6344], ["O", 0.2825, 0.2266, 0.5938], ["Sc", 0.4461, 0.4741, 0.8723], ["Sc", 0.6127, 0.0748, 0.5447], ["O", 0.4648, 0.8381, 0.6443], ["O", 0.0031, 0.7382, 0.7387], ["O", 0.7377, 0.1445, 0.5227], ["O", 0.9158, 0.3914, 0.9949], ["Sc", 0.3438, 0.3534, 0.9408], ["Ba", 0.7546, 0.6824, 0.8303], ["Sc", 0.4492, 0.8524, 0.8325], ["O", 0.5003, 0.1005, 0.638], ["O", 0.121, 0.5037, 0.7995], ["Sc", 0.7268, 0.6845, 0.6633], ["O", 0.7038, 0.8048, 0.7563], ["O", 0.8472, 0.5344, 0.5465], ["O", 0.5207, 0.1879, 0.5545], ["O", 0.3892, 0.8863, 0.4678], ["O", 0.5091, 0.9388, 0.575], ["Ba", 0.5375, 0.8259, 0.727], ["O", 0.6807, 0.0451, 0.5945], ["O", 0.869, 0.2156, 0.8499], ["O", 0.2793, 0.5064, 0.7107], ["O", 0.7662, 0.8062, 0.8916]]}, "definitions": "The barrier for holes is the channel's valence edge less the insulator's, and that for electrons is the insulator's conduction edge less the channel's. By our own rule, the glass's valence edge passes over one filled level for every 20 anions, which in oxides usually puts it 0.2 to 0.7 eV under the highest, and with nitrogen can put it further. Its conduction edge passes over up to as many empty levels that are spread over fewer than ten atoms.", "notes_on_the_results": {"caveats": ["The channel has next to no gap in this calculation, and any that the real one has would lower the barrier for electrons."]}, "run_times": ["r²SCAN and HSE06 on the channel's crystal in our DFT code (8 atoms): 59 s on 16 vCPUs (AMD EPYC).", "melt, quench and vibrations of the glass with PET-MAD, 6 runs (108 atoms): 1,109 to 1,247 s each on 4 vCPUs (Intel Xeon).", "r²SCAN relaxation of the glass in our DFT code, 6 runs (108 atoms): 198 to 375 s each on 16 vCPUs (AMD EPYC, Intel Xeon).", "levels of the glass in our DFT code, once with HSE06 and twice with dielectric-dependent PBE0, 6 runs (108 atoms): 497 to 1,147 s each on 16 vCPUs (Intel Xeon).", "melt and quench of the insulator on the channel with PET-MAD, 10 runs (280 atoms): 749 to 1,735 s each on 16 vCPUs (AMD EPYC, Intel Xeon).", "r²SCAN relaxation of the stack in our DFT code, 10 runs (280 atoms): 552 to 1,532 s each on 16 vCPUs (AMD EPYC, Intel Xeon)."]}